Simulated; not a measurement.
{"formula": "MgPSeS2", "space_group": "C2/m", "property": "large polarons", "method": {"name": "r²SCAN+rVV10, by Fröhlich's model and Feynman's solution of it, from the band masses, the Born charges and the vibrations at Γ, with the response to a field in r²SCAN", "program": "dft", "known_error": "In our tests on six simple semiconductors and halides, the electrons' coupling lay within 20% of the value that follows from measurements in five (listed by Devreese, arXiv:cond-mat/0004497) and was half of it in CuCl (whose measured phonon we took from memory), and holes, edges of d or f bands and compounds of Pb, Bi or Po weren't tested."}, "notes": ["Spin–orbit coupling is left out. Where an edge is made of the levels of Se, other than s levels, it can change that carrier's mass severalfold, and the other values change with the mass.", "Masses are in electron masses, at the polar phonons' energy from each band edge, and α is the Fröhlich coupling. The model leaves out short-range forces, which can trap a carrier whatever its α.", "Here k is in the reciprocal vectors of the cell that is given.", "The remaining notes are on the crystal's structure and ground state.", "The gap in r²SCAN+rVV10 is typically 20 to 30% too narrow, by our tests."], "values": {"electron_frohlich_coupling": 0.915, "electron_polaron_binding_meV": 38, "electron_polaron_mass_m_e": 0.74, "hole_frohlich_coupling": 1.12, "hole_polaron_binding_meV": 47, "hole_polaron_mass_m_e": 1.2, "mean_longitudinal_polar_phonon_meV": 41}, "structure": {"cell": {"a": 6.222, "b": 10.607, "c": 6.987, "beta": 106.26}, "sites": [["Mg", "4g", 0, 0.1696, 0], ["P", "4i", 0.4397, 0, 0.836], ["Se", "4i", 0.2545, 0, 0.2606], ["S", "8j", 0.2409, 0.3385, 0.239]], "relaxed_in": "r²SCAN+rVV10", "starting_structure": "a calculated one from the Open Quantum Materials Database"}, "ground_state": {"method": "r²SCAN+rVV10", "program": "dft", "energy_above_hull_meV_per_atom": 5, "magnetic_order": "none"}, "notes_on_the_results": {"notes": ["ε∞ is 5.13 and ε₀ is 7.74, and 1/ε∞ − 1/ε₀, as a mean over directions, is 0.0621. The longitudinal polar modes that screen most lie between 30 and 72 meV.", "Electrons, at a point near k = (0.65, 0, −0.45): the conductivity mass is 0.61, and α uses ⟨√m⟩² = 0.70. Summed over the polar modes, α is 0.91, and with a mean phonon of 41 meV the length √(ħ/2mω) is 11.5 Å. The polaron is bound by 38.2 meV, and its mass is 0.74. With the band's anisotropy, the coupling is taken to add to the polaron's mass as α = 1.14 would in a round band. By direction and band, the masses run from about 0.39 to 2.8 or more, so one mass stands for them only roughly.", "Holes, at a point near k = (0.61, 0, −0.6): the conductivity mass is 0.91, and α uses ⟨√m⟩² = 1.1. Summed over the polar modes, α is 1.12, and with a mean phonon of 41 meV the length √(ħ/2mω) is 9.3 Å. The polaron is bound by 47.1 meV, and its mass is 1.2. With the band's anisotropy, the coupling is taken to add to the polaron's mass as α = 1.41 would in a round band. By direction and band, the masses run from about 0.58 to 4.4 or more, so one mass stands for them only roughly."]}, "run_times": {"this_property": ["r²SCAN+rVV10 finite-difference Γ-point phonons with their ground state (10 atoms, 84 k-points): 51 s on 16 vCPUs (AMD EPYC).", "r²SCAN DFPT permittivity and Born charges with their ground state (10 atoms, 84 k-points, further k-points of its own for the field's response): 22 s on 16 vCPUs (AMD EPYC).", "r²SCAN+rVV10 single point with band energies, 2 runs (10 atoms, 45 k-points, bands at 197 k-points): 7 to 9 s each on 16 vCPUs (AMD EPYC).", "r²SCAN+rVV10 single point with band energies, 2 runs (10 atoms, 45 k-points, bands at 1 k-point): 6 to 7 s each on 4 vCPUs.", "Together these used 25 vCPU-minutes."]}}